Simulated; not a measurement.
{"material": "amorphous La₂Hf₂O₇", "defect": "interstitial N", "method": "These results are calculated by density functional theory, in the hybrid HSE06 unless a key names another functional. The film is modelled by 6 periodic cells, with no surface, which were chosen from 8 for a low energy and a wide gap. First the learned potential PET-MAD-S 1.6 quenched them from the melt at about 80 K/ps, with springs to keep hot anions from pairing. r²SCAN then aged each by keeping whichever of over 100 local disturbances lowered it, and r²SCAN+rVV10 relaxed it to zero stress. Plain r²SCAN then relaxed its atoms once more. Each site is a random hollow of a cell. The film only relaxes about the defect, and isn't melted or annealed with it, so an impurity that was there during growth may be bonded otherwise. The search can move the defect by a bond or more, and to another place at each charge. Our plane-wave PAW DFT code relaxed each charge at fixed volume and spin, first in r²SCAN (500 eV) from distorted starts and from the neighbouring charges' structures, and then in HSE06 (450 eV) from the best of those, at Γ. Spin–orbit coupling and zero-point motion are left out. Charged cells have Kumagai and Oba's correction, and vertical levels that of Gake et al., both in our own code, with the film's dielectric constants from perturbation theory in r²SCAN, at Γ in one to three of its cells.", "known_error": "In our tests, mostly on vacancies, H and main-group guests in oxides and nitrides, a site's thermodynamic level in HSE06 moved by 0.05 eV in VASP at the same structures (root mean square), by 0.2 in a cell four times as large, and by 0.2 with 60% more starts, which moved a mean of six sites by 0.1. Most hardly moved, and a few by 1 eV or more. Those starts moved HSE06's vertical levels by 0.4 eV, and formation energies in both HSE06 and r²SCAN by 0.2, apart from two sites in Si₃N₄. Where we compared them, HSE06's gaps of such cells lay from about 1.5 eV under measured ones (SiO₂ and AlN) to about 1 over (Nb₂O₅), so whether a level near an edge is in a real film's gap isn't settled.", "check_against_measurements": "In HSE06, eleven vertical levels in amorphous oxides were 0.9 eV from measured absorption, photoemission and detrapping energies (root mean square), which misses our bar of 0.6, though an absorption also has the attraction that these leave out. The error in a change was 1.2 eV, against 2.1 for predicting none. HSE06's thermodynamic levels in two silicate glasses failed against redox potentials in melts: under 80% of pairs were in order, and changes were worse than predicting none. A melt compensates each charge and these cells don't, and the errors follow the defect's charge, by about 1 eV for each unit.", "definitions": "A level is the Fermi level at which two relaxed charges are equal in energy, whatever barrier lies between them. A vertical level keeps the atoms of its first charge, and has no attraction between electron and hole. Each method's edges are its own highest filled and lowest empty levels of the same cell with nothing added. They can be tail states, and they and the film's own traps can lie on the miscoordinated atoms that a fast quench leaves. U is the level at which a charge gains an electron less that at which it loses one. It is given only at sites where every carrier is on or beside the defect, so its mean needn't be the difference of the mean levels. A carrier counts as spread if under about half of it lies in a sphere of 15 atoms' volume. So small a cell can't hold a shallow, hydrogen-like state. A state with no unpaired electron is spin-restricted. Each method has its own state of each charge, which is the lowest that it found, except that one with a spread carrier has to be 0.7 eV lower to count, and one with a carrier trapped elsewhere 0.5 eV. Charges that weren't tried can be lower, as the film itself can trap further carriers. A bond is any contact within 0.45 Å of the covalent radii's sum that no third atom bridges at over 80°. Formation energies have the Fermi level at the method's own valence edge, and exchange atoms with N₂ molecules. They leave out what the glass itself gained, where undoing the defect shows a gain. An atom's spin or share is that in its Voronoi cell.", "charges_tried": ["+1", "0", "−1", "−2", "−3"], "site": "5 of 6", "place_angstrom": [8.84, 6.94, 5.46], "the_host_cells_atoms_by_number_of_bonds_in_r2scan": {"Hf": {"5": 2, "6": 14, "7": 4}, "La": {"5": 2, "6": 7, "7": 5, "8": 5, "9": 1}, "O": {"3": 24, "4": 44, "5": 2}}, "structure_before_relaxing_made_from_the_r2scan_host": {"lattice_angstrom": [[11.899, -0.365, -0.231], [-0.368, 11.691, 0.046], [-0.236, 0.042, 11.936]], "positions_angstrom": {"Hf1": [4.36, 4.83, 10.42], "Hf2": [-0.36, 4.42, 7.81], "Hf3": [10.73, 1.44, 4.86], "Hf4": [8.72, 1.17, 11.61], "Hf5": [6.65, 6.74, 0.29], "Hf6": [11.74, 10.72, 6.38], "Hf7": [5.4, 2.03, 7.09], "Hf8": [2.79, 7.73, 11.57], "Hf9": [5.61, 8.45, 5.95], "Hf10": [6.0, 10.25, 0.56], "Hf11": [6.5, 5.55, 7.18], "Hf12": [2.76, 11.02, 0.64], "Hf13": [8.7, 8.66, 7.18], "Hf14": [7.12, 3.21, 9.58], "Hf15": [0.74, 11.74, 2.92], "Hf16": [0.23, 8.79, 0.29], "Hf17": [10.09, 6.16, 1.78], "Hf18": [4.62, 1.49, 10.52], "Hf19": [5.5, 7.94, 9.35], "Hf20": [1.85, 5.92, 2.36], "La21": [-0.14, 8.06, 8.84], "La22": [0.71, 4.79, 11.11], "La23": [3.4, 2.8, 1.83], "La24": [7.31, 3.71, 1.19], "La25": [11.99, 7.3, 4.8], "La26": [2.93, 6.33, 7.58], "La27": [9.12, 5.72, 10.31], "La28": [10.98, 2.93, 1.85], "La29": [7.02, 1.03, 3.57], "La30": [3.44, -0.05, 5.24], "La31": [1.87, 1.81, 8.21], "La32": [3.19, 10.28, 8.99], "La33": [7.8, 8.74, 3.3], "La34": [9.36, 0.71, 7.9], "La35": [5.45, 5.25, 4.05], "La36": [9.36, 4.45, 4.96], "La37": [8.66, 9.44, 10.55], "La38": [0.07, 0.48, 10.92], "La39": [1.88, 3.38, 5.0], "La40": [3.7, 8.69, 3.12], "O41": [1.29, 7.78, 7.06], "O42": [9.64, 0.12, 10.1], "O43": [6.62, 1.69, 10.95], "O44": [0.68, 1.42, 6.04], "O45": [7.0, 8.5, 1.05], "O46": [8.78, 3.09, 10.68], "O47": [7.85, 4.75, 8.45], "O48": [10.32, 2.72, 6.73], "O49": [5.09, 5.92, 8.73], "O50": [0.65, 10.6, 4.66], "O51": [2.71, 0.61, 10.42], "O52": [10.71, 8.88, 6.57], "O53": [8.85, 2.06, 4.51], "O54": [3.42, 2.11, 6.47], "O55": [6.28, 10.62, 2.55], "O56": [11.52, 3.2, 4.21], "O57": [5.49, 9.63, 10.47], "O58": [7.5, 9.18, 5.56], "O59": [4.84, 6.54, 6.11], "O60": [4.14, 9.15, 0.79], "O61": [2.59, 5.08, 9.62], "O62": [9.22, 4.46, 2.61], "O63": [2.23, 7.07, 4.05], "O64": [4.69, 6.82, 11.15], "O65": [7.81, 10.96, 0.09], "O66": [1.83, 11.06, 7.26], "O67": [4.22, 9.64, 5.16], "O68": [-0.05, 6.1, 2.98], "O69": [11.06, 9.44, 10.42], "O70": [7.27, 1.94, 8.03], "O71": [8.5, 1.77, 1.54], "O72": [8.41, 5.88, 0.6], "O73": [2.38, 1.5, 3.67], "O74": [8.27, 10.13, 8.27], "O75": [9.85, 11.44, 5.93], "O76": [7.48, 5.72, 5.44], "O77": [6.91, 7.59, 7.59], "O78": [1.32, 3.99, 1.63], "O79": [6.42, 4.71, 10.98], "O80": [11.2, 5.35, 9.08], "O81": [2.66, 5.85, 12.44], "O82": [10.92, 1.37, 0.15], "O83": [5.02, 3.19, 9.2], "O84": [7.24, 7.44, 10.39], "O85": [5.66, 3.89, 6.37], "O86": [4.77, 9.0, 7.75], "O87": [11.01, 5.53, 6.2], "O88": [10.32, 7.76, 0.46], "O89": [5.79, 7.75, 3.93], "O90": [1.85, 9.72, 11.23], "O91": [11.32, 0.68, 3.07], "O92": [0.34, 10.52, 1.32], "O93": [1.78, 7.91, 1.48], "O94": [3.21, 4.65, 3.4], "O95": [5.77, 2.87, 2.82], "O96": [1.49, 4.3, 7.12], "O97": [9.46, 7.66, 8.78], "O98": [2.02, 0.97, 1.05], "O99": [0.25, 3.07, 9.37], "O100": [-0.05, 0.22, 8.43], "O101": [5.94, 5.64, 1.81], "O102": [0.79, 7.34, 10.96], "O103": [4.95, 0.15, 0.26], "O104": [3.96, 3.14, 11.55], "O105": [9.7, 7.32, 3.42], "O106": [10.92, 4.94, 0.22], "O107": [3.21, 7.97, 9.54], "O108": [2.75, 10.79, 2.68], "O109": [4.66, 0.71, 8.61], "O110": [5.71, 0.85, 5.55], "N111": [8.84, 6.94, 5.46]}}, "gap_in_hse06_ev": 5.45, "gap_in_r2scan_ev": 4.37, "levels": [{"charges": "+1/0", "above_valence_edge_in_hse06_ev": 2.37, "below_conduction_edge_in_hse06_ev": 3.08, "above_valence_edge_in_r2scan_ev": 1.66}, {"charges": "0/−1", "above_valence_edge_in_hse06_ev": 2.69, "below_conduction_edge_in_hse06_ev": 2.76, "above_valence_edge_in_r2scan_ev": 1.81}, {"charges": "−1/−2", "above_valence_edge_in_hse06_ev": 3.87, "below_conduction_edge_in_hse06_ev": 1.58, "above_valence_edge_in_r2scan_ev": 2.96}, {"charges": "−2/−3", "above_valence_edge_in_hse06_ev": 2.56, "below_conduction_edge_in_hse06_ev": 2.89, "above_valence_edge_in_r2scan_ev": 1.79}, {"charges": "−1/−3", "above_valence_edge_in_hse06_ev": 3.22, "below_conduction_edge_in_hse06_ev": 2.23, "above_valence_edge_in_r2scan_ev": 2.38}], "vertical_levels": [{"from_charge": "+1", "to_charge": "0", "above_valence_edge_in_hse06_ev": 3.84, "below_conduction_edge_in_hse06_ev": 1.61}, {"from_charge": "0", "to_charge": "+1", "above_valence_edge_in_hse06_ev": 0.87, "below_conduction_edge_in_hse06_ev": 4.58}, {"from_charge": "0", "to_charge": "−1", "above_valence_edge_in_hse06_ev": 4.55, "below_conduction_edge_in_hse06_ev": 0.9}, {"from_charge": "−1", "to_charge": "0", "above_valence_edge_in_hse06_ev": 0.96, "below_conduction_edge_in_hse06_ev": 4.49}, {"from_charge": "−2", "to_charge": "−1", "above_valence_edge_in_hse06_ev": 0.77, "below_conduction_edge_in_hse06_ev": 4.68}, {"from_charge": "−2", "to_charge": "−3", "above_valence_edge_in_hse06_ev": 3.75, "below_conduction_edge_in_hse06_ev": 1.7}, {"from_charge": "−3", "to_charge": "−2", "above_valence_edge_in_hse06_ev": 1.39, "below_conduction_edge_in_hse06_ev": 4.06}], "u_by_charge_in_hse06_ev": {"0": 0.32, "−1": 1.19, "−2": -1.32}, "states_in_hse06": [{"charge": "+1", "unpaired_electrons": 2, "carriers": "on or beside the defect", "lowest_of_the_charges_tried_at_fermi_levels": "below 2.37 eV", "formation_energy_in_hse06_ev": 0.66, "formation_energy_in_r2scan_ev": 1.29, "correction_included_in_hse06_ev": 0.14, "bonds_of_the_added_N": "O at 1.24, Hf at 2.42, La at 2.71, La at 3.17 Å", "new_bonds_between_anions": ["O105–N111 at 1.24 Å"], "atoms_with_most_spin": [{"atom": "N111", "spin": 1.2}, {"atom": "O105", "spin": 0.65, "from_the_added_atom_angstrom": 1.2, "bonds": "N at 1.24, La at 2.66, La at 2.67 Å"}], "other_minima": [{"uncorrected_energy_over_this_in_hse06_ev": 0.45, "unpaired_electrons": 0}], "unpaired_electrons_tried_in_either_method": [0, 2], "starts": {"HSE06": 3, "r²SCAN": 33}, "largest_force_ev_per_angstrom": 0.018, "relaxed_positions_of_atoms_that_moved_over_0.15_angstrom": {"Hf17": [10.18, 6.0, 1.58], "La25": [12.2, 7.27, 4.94], "La27": [9.05, 5.7, 10.18], "La33": [7.56, 9.05, 3.26], "O88": [10.37, 7.8, 0.65], "O105": [10.08, 8.36, 3.73], "N111": [9.57, 7.26, 3.55]}}, {"charge": "0", "unpaired_electrons": 1, "carriers": "on or beside the defect", "lowest_of_the_charges_tried_at_fermi_levels": "above 2.37 eV and below 2.69 eV", "formation_energy_in_hse06_ev": 3.03, "formation_energy_in_r2scan_ev": 2.95, "bonds_of_the_added_N": "O at 1.33, Hf at 2.24, La at 2.56, La at 3.08 Å", "new_bonds_between_anions": ["O105–N111 at 1.33 Å"], "atoms_with_most_spin": [{"atom": "N111", "spin": 0.6}, {"atom": "O105", "spin": 0.34, "from_the_added_atom_angstrom": 1.3, "bonds": "N at 1.33, La at 2.45, La at 2.50 Å"}], "other_minima": [{"uncorrected_energy_over_this_in_hse06_ev": 0.21, "unpaired_electrons": 1}], "unpaired_electrons_tried_in_either_method": [1, 3], "starts": {"HSE06": 3, "r²SCAN": 26}, "largest_force_ev_per_angstrom": 0.024, "relaxed_positions_of_atoms_that_moved_over_0.15_angstrom": {"Hf17": [10.12, 6.05, 1.67], "La33": [7.73, 8.91, 3.27], "O88": [10.36, 7.8, 0.63], "O105": [10.05, 8.38, 3.85], "N111": [9.58, 7.17, 3.53]}}, {"charge": "−1", "unpaired_electrons": 0, "carriers": "on or beside the defect", "lowest_of_the_charges_tried_at_fermi_levels": "above 2.69 eV and below 3.22 eV", "formation_energy_in_hse06_ev": 5.72, "formation_energy_in_r2scan_ev": 4.76, "correction_included_in_hse06_ev": 0.01, "bonds_of_the_added_N": "O at 1.49, Hf at 2.20, La at 2.47, La at 2.66, La at 2.66 Å", "new_bonds_between_anions": ["O105–N111 at 1.49 Å"], "other_minima": [{"uncorrected_energy_over_this_in_hse06_ev": 0.24, "unpaired_electrons": 0}], "unpaired_electrons_tried_in_either_method": [0, 2], "starts": {"HSE06": 2, "r²SCAN": 36}, "largest_force_ev_per_angstrom": 0.046, "relaxed_positions_of_atoms_that_moved_over_0.15_angstrom": {"La36": [9.41, 4.56, 4.84], "O76": [7.4, 5.53, 5.43], "O85": [5.51, 3.9, 6.45], "O88": [10.34, 7.65, 0.19], "O105": [10.24, 8.03, 2.97], "N111": [9.51, 6.98, 3.74]}}, {"charge": "−2", "unpaired_electrons": 1, "carriers": "on or beside the defect", "formation_energy_in_hse06_ev": 9.59, "formation_energy_in_r2scan_ev": 7.72, "correction_included_in_hse06_ev": 0.16, "bonds_of_the_added_N": "Hf at 2.16, Hf at 2.31, La at 2.59 Å", "atoms_with_most_spin": [{"atom": "N111", "spin": 0.87}], "other_minima": [{"uncorrected_energy_over_this_in_hse06_ev": 0.07, "unpaired_electrons": 1}], "unpaired_electrons_tried_in_either_method": [1], "starts": {"HSE06": 2, "r²SCAN": 29}, "largest_force_ev_per_angstrom": 0.01, "relaxed_positions_of_atoms_that_moved_over_0.15_angstrom": {"Hf11": [6.59, 5.69, 7.36], "Hf13": [8.73, 8.38, 7.08], "La24": [7.33, 3.79, 1.49], "La34": [9.25, 0.58, 7.8], "La36": [9.15, 4.29, 4.91], "La37": [8.66, 9.46, 10.39], "O45": [6.89, 8.5, 1.16], "O47": [7.85, 4.81, 8.62], "O53": [8.88, 1.87, 4.6], "O59": [4.97, 6.6, 6.2], "O62": [9.47, 4.46, 2.61], "O74": [8.38, 10.01, 8.17], "O76": [7.12, 4.03, 3.84], "O77": [6.78, 7.78, 7.8], "O79": [6.34, 4.69, 11.13], "O85": [5.85, 4.04, 6.48], "O88": [10.34, 7.65, 0.29], "O95": [5.53, 2.4, 2.33], "O101": [5.77, 5.69, 1.82], "O104": [3.75, 3.12, 11.44], "O105": [9.75, 7.48, 3.28], "N111": [8.14, 6.4, 6.03]}}, {"charge": "−3", "unpaired_electrons": 0, "lowest_of_the_charges_tried_at_fermi_levels": "above 3.22 eV", "formation_energy_in_hse06_ev": 12.15, "formation_energy_in_r2scan_ev": 9.52, "correction_included_in_hse06_ev": 0.47, "bonds_of_the_added_N": "Hf at 2.02, Hf at 2.17, La at 2.53 Å", "other_minima": [{"uncorrected_energy_over_this_in_hse06_ev": 0.09, "unpaired_electrons": 0}], "unpaired_electrons_tried_in_either_method": [0], "starts": {"HSE06": 2, "r²SCAN": 18}, "largest_force_ev_per_angstrom": 0.008, "relaxed_positions_of_atoms_that_moved_over_0.15_angstrom": {"Hf7": [5.43, 2.17, 7.12], "Hf11": [6.65, 5.73, 7.29], "Hf13": [8.68, 8.24, 6.99], "La24": [7.34, 3.79, 1.5], "La34": [9.2, 0.51, 7.74], "La36": [9.11, 4.37, 4.96], "La37": [8.64, 9.45, 10.31], "O42": [9.56, 0.18, 9.97], "O45": [6.88, 8.49, 1.18], "O47": [7.84, 4.81, 8.65], "O53": [8.88, 1.89, 4.62], "O62": [9.46, 4.47, 2.63], "O74": [8.4, 9.98, 8.12], "O75": [9.95, 11.37, 5.84], "O76": [7.12, 3.99, 3.84], "O77": [6.78, 7.8, 7.83], "O79": [6.33, 4.67, 11.14], "O85": [5.87, 4.03, 6.46], "O88": [10.35, 7.63, 0.29], "O95": [5.53, 2.37, 2.3], "O101": [5.79, 5.68, 1.84], "O104": [3.75, 3.11, 11.42], "O105": [9.77, 7.48, 3.29], "N111": [8.04, 6.42, 6.0]}}]}